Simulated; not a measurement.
{"formula": "Rb2CrI5", "space_group": "Cm", "property": "refractive index and optical absorption", "method": {"name": "r²SCAN+U+rVV10 by independent particles, moved to HSE06's gap, without excitons, local fields, phonons or spin–orbit coupling", "program": "dft", "known_error": "We have no test on magnets, and in our tests on 54 other crystals with direct gaps over 1.2 eV, it missed the refractive index measured below the gap by 3% on average."}, "notes": ["In a magnet one shift for all transitions is crude, and those within an ion's own shell, which colour many such crystals, are missing. Its magnetic order, with its orbitals, has less symmetry than the given structure, and so adds to any difference between polarisations. Domains, or warmth, would average that part out. If p, d or f levels of I form a band edge, spin–orbit coupling mixes them, which can brighten a weak or forbidden transition, though not one that parity forbids.", "Spin–orbit coupling, which is left out, narrows the band gap by an estimated 0.23 eV, and may move the onsets by as much.", "The onsets share the error of HSE06's gap. In our tests on 44 magnetic insulators of 3d metals, HSE06 missed the measured gap, mostly an edge of absorption, by 0.7 eV on average, and was usually too wide.", "The remaining notes are on the crystal's structure and ground state.", "In our tests on five chlorides and bromides, the gap in r²SCAN with a U was up to 1.5 eV too narrow.", "With spin–orbit coupling a gap in r²SCAN+U+rVV10 is usually too narrow, so it needn't be nearer the real one than the gap without.", "r²SCAN+U+rVV10 can choose the wrong magnetic order, or give one to a crystal that really has none."], "caution": "The crystal's structure or ground state is in some doubt; see the notes after the results.", "values": {"refractive_index_at_long_wavelengths": 2.07, "electronic_permittivity": 4.29, "refractive_index_at_589_nm": 2.15, "refractive_index_at_589_nm_by_polarisation": {"at 24° from a": 2.0, "at 57° from c": 2.21, "at 37° from b": 2.24}, "birefringence_at_long_wavelengths": 0.153, "birefringence_at_589_nm": 0.24, "abbe_number": null, "onset_of_direct_absorption_at_1_per_μm_eV": 1.66, "onset_above_band_gap_eV": 0.19, "onset_of_direct_absorption_at_10_per_μm_eV": 2.05, "direct_absorption_at_589_nm_per_μm": 11, "efficiency_of_an_ideal_solar_cell_0.5_μm_thick_by_direct_absorption_percent": 25.6}, "structure": {"cell": {"a": 10.1, "b": 11.766, "c": 7.667, "beta": 130.27}, "sites": [["Rb", "4b", 0, 0.2396, 0], ["Cr", "2a", 0.4676, 0, 0.4947], ["I", "2a", 0.1942, 0, 0.4596], ["I", "2a", 0.2915, 0, 0.0382], ["I", "2a", 0.7092, 0, 0.9576], ["I", "4b", 0.002, 0.271, 0.4997]], "relaxed_in": "r²SCAN+U+rVV10 (U = 1 eV on Cr)", "starting_structure": "a calculated one from the Alexandria database"}, "ground_state": {"method": "r²SCAN+U+rVV10", "program": "dft", "energy_above_hull_meV_per_atom": 65, "magnetic_order": "antiferromagnetic"}, "notes_on_the_results": {"notes": ["Every transition is moved up by 0.64 eV, which makes the least direct gap 1.63 eV, as in HSE06. The band gap in HSE06 is 1.48 eV, and without phonons nothing is absorbed between the two.", "The transition across r²SCAN+U+rVV10's least direct gap is forbidden or nearly so: its Kane energy 2|p|²/m is under 0.01 eV. The first transition at that point whose mean Kane energy is 1 eV or more lies 2.95 eV higher.", "The polarisations' onsets lie close together: their spread, from where one reaches 1 per μm to where all do, is 0.05 eV.", "Up to 9 eV, the mean ε₂, smoothed by 0.1 eV, has peaks of 2.4 at 2.5 eV, 1.4 at 3.9 eV, 3.0 at 4.7 eV and 5.3 at 7.8 eV.", "Light of 589 nm lies above the direct gap, so the index there is the real part of a complex one, which we haven't tested and which can change fast with the wavelength. The mean index doesn't rise from 656 nm to 486, where it is 2.31 and 2.08, so it has no Abbe number.", "Sunlight (AM1.5G) offers 29.8 mA/cm² above the band gap of 1.48 eV, of which a film 500 nm thick on a mirror, with no reflection at its front, absorbs 23.7 by direct transitions. With only the radiative loss of a perfect absorber with that gap, a film's efficiency would be 25.6%.", "The remaining notes are on the crystal's structure and ground state.", "In its magnetic order, a distortion strains the crystal by up to 0.2% and shifts atoms by up to 0.04 Å, which is averaged out in the structure that is given."]}, "run_times": {"this_property": ["HSE06 single point with band energies (16 atoms, 12 k-points, bands at 10 k-points, spin-polarised): 1.9 min on 32 vCPUs (Intel Xeon).", "r²SCAN+U+rVV10 single point with independent-particle optics (16 atoms, 64 k-points, 242 bands, k·p interpolation between the k-points, spin-polarised): 4.5 min on 16 vCPUs (Intel Xeon).", "r²SCAN+U+rVV10 single point with independent-particle optics (16 atoms, 64 k-points, 1 k-point for the optics, 40 empty bands, spin-polarised): 2.5 min on 16 vCPUs (Intel Xeon).", "Together these used 2.9 vCPU-hours."]}}